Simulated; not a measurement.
{"subject": "A step of wet etching: the Si–O bond of Si(OH)₃–OAl(OH)₂(H₂O), attacked in water by HF₂⁻, with 3 further water molecules", "context": "The cluster is a free molecule that stands for one site of a silicate of Al, with no lattice to hold it. A metal starts with at most four neighbours here, fewer than it has in many solids, and so may react far more easily than its film. Its levels include its uptake of water, which is taken to be fast, so they aren't like for like with a nonmetal's. It can take up only the case's own few waters, which it shares with any second metal, so it may still have too few. The etchant is met in buffered and dilute HF. Clusters and etchants are crossed systematically, so this needn't be a workable etch, and one step's rate isn't a film's etch rate.", "cluster_smiles": "[OH][Al]([OH])(<-[OH2])[O:2][Si:1](O)(O)O", "etchant_smiles": "[F-:3].F", "numbered_atoms": "1 is the centre, 2 leaves it, and 3 or an atom like it attacks. Protons on N, O, S and halogens are free to move, so the names are of the starting forms.", "total_charge": -1, "method": {"search": "A learned potential (OrbMol-v2), with a correction for the solvent that we fitted to DFT, searched at random for the complexes, intermediates and saddles, with protons passing directly or by way of the other molecules. It kept only paths on which the named etchant breaks the named bond, though a water may bind the centre too, and which leave the cluster's other bonds whole. So an attack by another of the molecules, on another bond or on a capping group may be faster. It also left out structures with a further bridge to a metal, which can be much lower. Most of that search ran on a quicker network that we taught to copy the potential, which then refined the lowest. A second search tried more of the waters on each metal, and other ways of sharing them and their protons, at the minima and saddles of the likelier paths, and a third did so again at those that then seemed to decide the barrier. DFT converged those that seemed clearly lower, and ωB97M-V chose among them. B3LYP-D4 binds each of a metal's ligands about 10 kJ/mol more weakly than ωB97M-V. That, and its liking for H₃O⁺, were then allowed for in choosing those forms, the paths and the side wells. All structures are closed shells, so no path by way of radicals, or of the solid's own electrons and holes, was searched.", "structures_and_vibrations": "B3LYP-D4 in PySCF, in a C-PCM continuum of water with SMD's radii (but at least 2 Å for metals), then converged the lowest candidates, followed each saddle downhill to both its ends by relaxations in short steps, and gave the vibrations, by differences of its forces. Its basis is def2-SVP on H to F, and def2-TZVP on heavier atoms without the main groups' f functions, with diffuse functions on N, chalcogens and halogens. Every structure, vibration and energy here is from DFT or beyond. ", "energies": "Final energies are single points by PySCF, in the def2-TZVPD basis with density fitting, in SMD's continuum of water at 25 °C, with SMD18's radii for Br and I and at least 2 Å for each metal. Elements past Kr have def2's scalar-relativistic core potentials, and there is no other relativity, no spin–orbit coupling and no counterpoise correction. The second continuum is C-PCM, with 1.2 times the van der Waals radii (1.32 Å for H, and at least 2.4 Å for metals) and no surface tensions. The values in a vacuum are on the same structures. There most ions with two or more negative charges don't bind their last electrons, which only the basis holds in. CCSD(T) is a composite estimate of its basis limit in a vacuum, with ωB97M-V's solvation energy added: Hartree–Fock in quadruple zeta, MP2's correlation extrapolated from triple and quadruple zeta (both by PySCF), and Psi4's DLPNO-CCSD(T) less its local MP2 in triple zeta, with its normal cut-offs, but for a tight one on pairs and looser ones on triples. The bases are jun-cc-pV(n+d)Z for H, B to F and Al to Cl, cc-pwCVnZ for the d block, and aug-cc-pwCVnZ less its highest diffuse shell for the heavier p block, with core potentials from Cu on. The d block's outer cores and the heavier p block's d shells are correlated, and other cores are frozen. On 14 small reactions of ours, the local approximation was 0.014 eV (0.6% of their mean size) from canonical CCSD(T) on average, and at most 0.04 eV (3%), and bound every complex a little too weakly.", "charges_and_bond_orders": "Charges, Wiberg's bond orders (both in intrinsic atomic orbitals) and frontier levels are ωB97M-V's in SMD. Atoms are numbered by their lines in that point's own structure, and angles are in degrees.", "free_energies": "A free energy adds to each method's energy the zero-point and thermal terms of a rigid rotor and harmonic oscillator, with Grimme's free-rotor entropy for soft modes, at 1 mol/L. Each state is the lowest arrangement that was found for it, with no symmetry number or entropy of conformers, so values are for one bond. Changes of conformer and of hydrogen bonds, the moves of protons away from an intermediate's centre or within the reactants' and products' complexes, and a metal's uptake of water are all taken to be fast.", "barriers_and_rates": "The barrier is the largest rise in free energy along the path, from the separate reactants, their complex, or any intermediate that is reached before that rise's top. B3LYP-D4, with estimated thermal terms, judges which minima off the path are so reached. But where such a minimum seemed deep enough to raise the barrier, and its way in lay within about 30 kJ/mol of that top, ωB97M-V at 25 °C settles it for all methods. Every method's barrier is along the path that is lowest by ωB97M-V, which needn't be its own lowest. Rates are Eyring's, with no tunnelling or recrossing. The continuum is that of pure water at 25 °C at every temperature, which is a rough stand-in for a hot or concentrated bath, and its own entropy is counted in the energy. Bringing molecules together costs a gas's entropy here, so a barrier from the separate reactants probably grows too fast with temperature, by roughly 15 kJ/mol in 100 K, and these rates give no reliable activation energy."}, "known_errors": "These calculations missed their check against measurements, in every method. On 31 measured rates of molecules in water, ωB97M-V's barriers are 13 kJ/mol (17%) off on average, which is over a hundredfold in rate. It orders 49 of 53 clearly different pairs of molecules' rates rightly, but its differences are about as far off as the measured ones are large. Against 19 etch rates of Si, Ge and their compounds, each taken as one site's barrier, it's 27 kJ/mol (30%) off, and orders only 16 of 21 clear pairs rightly, so it doesn't predict selectivities. Its 22 activation energies are 30 kJ/mol (51%) too low on average. No molecule tested an oxidation, fluoride's attack on Si, or any bond of Si or Ge but Si–O, and nothing tested HfO₂, ZrO₂, a low-k film or any III–V compound but AlN. For Si–O bonds, ωB97M-V's barriers are 13 kJ/mol (19%) too high on average for four methylsiloxanes with H₃O⁺ and OH⁻, but 30 (30%) too low against six etch rates of silica. In our own tests, three new searches in place of the one, with an earlier and less thorough way of following them up, moved 102 barriers by 4 kJ/mol (6%) on average, 13 of them by over 10, and by at most 26. Converging and vibrating the structures again in a triple-zeta basis on every atom moved 21 smaller cases' barriers by 1.2 kJ/mol (1.4%) on average, and by at most 4. The forces leave out the grid's response. Adding it, on a finer grid, moved 34 structures' free energies by 0.3 kJ/mol on average (0.4% of a typical barrier), and by at most 3.", "separate_reactants": {"about": "The zero of every level is the cluster alone at 1 mol/L, and the etchant together with its waters at 1 mol/L, each in the continuum. Its metal has taken up no more water there, so the other levels include any that it then binds. The etchant's waters are arranged as in a further search, for forms with fewer hydrogen bonds, whose softer vibrations lower the free energy. ", "cluster": {"centre": "Si6", "centre's_charge": 1.95, "centre's_neighbours": [{"atoms": "Si6–O5", "group": "O(Al), which leaves", "length_ang": 1.6, "bond_order": 0.81, "charge": -1.08, "hydrogen_bonds_accepted": 0}, {"atoms": "Si6–O7", "group": "OH", "length_ang": 1.637, "bond_order": 0.75, "charge": -0.91, "hydrogen_bonds_accepted": 0, "angle_from_the_leaving_atom": 115}, {"atoms": "Si6–O8", "group": "OH", "length_ang": 1.662, "bond_order": 0.68, "charge": -0.89, "hydrogen_bonds_accepted": 1, "angle_from_the_leaving_atom": 104}, {"atoms": "Si6–O9", "group": "OH", "length_ang": 1.637, "bond_order": 0.75, "charge": -0.91, "hydrogen_bonds_accepted": 0, "angle_from_the_leaving_atom": 114}], "highest_filled_eV": -10.998, "lowest_empty_eV": 0.437}, "etchant_with_its_waters": {"molecules": "HF₂⁻ + 3 H₂O", "highest_filled_eV": -11.33, "imaginary_modes_counted_as_real_per_cm": ["52i"]}}, "mechanism": "associative: the centre takes a new group, and the bond breaks afterwards", "lowest_path_found": [{"point": "the reactants' complex", "molecules": "AlSiH₁₀O₈⁺ + 2 F⁻ + 2 H₂O", "free_energy_at_25_C_kJ_per_mol": {"ωB97M-V": -15.1, "PBE0-D3(BJ)": -20.0, "r²SCAN-D4": -34.5, "LC-ωPBE-D3(BJ)": -12.5, "ωB97M-V in C-PCM": -19.2}, "energy_without_thermal_terms_by_ωB97M-V_kJ_per_mol": -116.3, "centre": "Si6", "centre's_charge": 1.92, "centre's_neighbours": [{"atoms": "Si6–O5", "group": "O(Al), which leaves", "length_ang": 1.605, "bond_order": 0.8, "charge": -1.08, "hydrogen_bonds_accepted": 0}, {"atoms": "Si6–O7", "group": "OH", "length_ang": 1.639, "bond_order": 0.75, "charge": -0.96, "hydrogen_bonds_accepted": 0, "angle_from_the_leaving_atom": 112}, {"atoms": "Si6–O8", "group": "OH", "length_ang": 1.657, "bond_order": 0.71, "charge": -0.93, "hydrogen_bonds_accepted": 0, "angle_from_the_leaving_atom": 111}, {"atoms": "Si6–O9", "group": "OH", "length_ang": 1.639, "bond_order": 0.74, "charge": -0.96, "hydrogen_bonds_accepted": 0, "angle_from_the_leaving_atom": 112}]}, {"point": "saddle 1", "what": "Between the two ends of its descents, Si6–F11 forms.", "unstable_mode_per_cm": "107i", "that_mode_mostly_changes": ["Si6–F11"], "free_energy_at_25_C_kJ_per_mol": {"ωB97M-V": 29.3, "PBE0-D3(BJ)": 31.6, "r²SCAN-D4": 14.0, "LC-ωPBE-D3(BJ)": 35.8, "ωB97M-V in C-PCM": 18.0}, "energy_without_thermal_terms_by_ωB97M-V_kJ_per_mol": -70.7, "centre": "Si6", "centre's_charge": 1.89, "centre's_neighbours": [{"atoms": "Si6–O5", "group": "O(Al), which leaves", "length_ang": 1.614, "bond_order": 0.78, "charge": -1.08, "hydrogen_bonds_accepted": 0}, {"atoms": "Si6–O7", "group": "OH", "length_ang": 1.672, "bond_order": 0.71, "charge": -0.92, "hydrogen_bonds_accepted": 0, "angle_from_the_leaving_atom": 121}, {"atoms": "Si6–O8", "group": "OH", "length_ang": 1.725, "bond_order": 0.58, "charge": -0.91, "hydrogen_bonds_accepted": 1, "angle_from_the_leaving_atom": 96}, {"atoms": "Si6–O9", "group": "OH", "length_ang": 1.685, "bond_order": 0.67, "charge": -0.89, "hydrogen_bonds_accepted": 1, "angle_from_the_leaving_atom": 119}, {"atoms": "Si6–F11", "group": "F", "length_ang": 2.022, "bond_order": 0.29, "charge": -0.66, "hydrogen_bonds_accepted": 1, "angle_from_the_leaving_atom": 88}]}, {"point": "intermediate 1", "what": "an adduct", "molecules": "AlSiH₁₀O₈F + F⁻ + 2 H₂O", "free_energy_at_25_C_kJ_per_mol": {"ωB97M-V": 27.3, "PBE0-D3(BJ)": 29.7, "r²SCAN-D4": 12.1, "LC-ωPBE-D3(BJ)": 33.9, "ωB97M-V in C-PCM": 16.7}, "energy_without_thermal_terms_by_ωB97M-V_kJ_per_mol": -72.1, "centre": "Si6", "centre's_charge": 1.89, "centre's_neighbours": [{"atoms": "Si6–O5", "group": "O(Al), which leaves", "length_ang": 1.619, "bond_order": 0.77, "charge": -1.08, "hydrogen_bonds_accepted": 0}, {"atoms": "Si6–O7", "group": "OH", "length_ang": 1.678, "bond_order": 0.71, "charge": -0.92, "hydrogen_bonds_accepted": 0, "angle_from_the_leaving_atom": 121}, {"atoms": "Si6–O8", "group": "OH", "length_ang": 1.737, "bond_order": 0.57, "charge": -0.91, "hydrogen_bonds_accepted": 1, "angle_from_the_leaving_atom": 95}, {"atoms": "Si6–O9", "group": "OH", "length_ang": 1.691, "bond_order": 0.66, "charge": -0.89, "hydrogen_bonds_accepted": 1, "angle_from_the_leaving_atom": 119}, {"atoms": "Si6–F11", "group": "F", "length_ang": 1.941, "bond_order": 0.34, "charge": -0.65, "hydrogen_bonds_accepted": 1, "angle_from_the_leaving_atom": 89}]}, {"point": "saddle 2", "what": "Between the two ends of its descents, H17 moves from O4 to O14, H23 moves from O13 to O5 and H27 moves from O14 to F11.", "unstable_mode_per_cm": "435i", "that_mode_mostly_changes": ["O14–H17", "O4–H17"], "free_energy_at_25_C_kJ_per_mol": {"ωB97M-V": 47.5, "PBE0-D3(BJ)": 34.2, "r²SCAN-D4": 19.7, "LC-ωPBE-D3(BJ)": 46.0, "ωB97M-V in C-PCM": 37.2}, "energy_without_thermal_terms_by_ωB97M-V_kJ_per_mol": -40.8, "centre": "Si6", "centre's_charge": 1.9, "centre's_neighbours": [{"atoms": "Si6–O5", "group": "O(Al), which leaves", "length_ang": 1.73, "bond_order": 0.56, "charge": -1.05, "hydrogen_bonds_accepted": 1}, {"atoms": "Si6–O7", "group": "OH", "length_ang": 1.691, "bond_order": 0.68, "charge": -0.93, "hydrogen_bonds_accepted": 0, "angle_from_the_leaving_atom": 91}, {"atoms": "Si6–O8", "group": "OH", "length_ang": 1.678, "bond_order": 0.71, "charge": -0.94, "hydrogen_bonds_accepted": 0, "angle_from_the_leaving_atom": 97}, {"atoms": "Si6–O9", "group": "OH", "length_ang": 1.707, "bond_order": 0.63, "charge": -0.88, "hydrogen_bonds_accepted": 1, "angle_from_the_leaving_atom": 91}, {"atoms": "Si6–F10", "group": "F", "length_ang": 1.774, "bond_order": 0.45, "charge": -0.68, "hydrogen_bonds_accepted": 0, "angle_from_the_leaving_atom": 176}], "other_changing_bonds": [{"atoms": "O4–H17", "length_ang": 1.161, "bond_order": 0.46}, {"atoms": "O5–H23", "length_ang": 1.457, "bond_order": 0.22}, {"atoms": "F11–H27", "length_ang": 1.537, "bond_order": 0.15}, {"atoms": "O13–H23", "length_ang": 1.059, "bond_order": 0.6}, {"atoms": "O14–H17", "length_ang": 1.258, "bond_order": 0.38}]}, {"point": "intermediate 2", "what": "an adduct", "molecules": "AlSiH₇O₇F⁻ + HF + 3 H₂O", "free_energy_at_25_C_kJ_per_mol": {"ωB97M-V": 14.4, "PBE0-D3(BJ)": 8.2, "r²SCAN-D4": -2.1, "LC-ωPBE-D3(BJ)": 18.5, "ωB97M-V in C-PCM": -2.4}, "energy_without_thermal_terms_by_ωB97M-V_kJ_per_mol": -77.1, "centre": "Si6", "centre's_charge": 1.92, "centre's_neighbours": [{"atoms": "Si6–O5", "group": "OH(Al), which leaves", "length_ang": 1.837, "bond_order": 0.44, "charge": -0.89, "hydrogen_bonds_accepted": 0}, {"atoms": "Si6–O7", "group": "OH", "length_ang": 1.676, "bond_order": 0.7, "charge": -0.93, "hydrogen_bonds_accepted": 0, "angle_from_the_leaving_atom": 87}, {"atoms": "Si6–O8", "group": "OH", "length_ang": 1.655, "bond_order": 0.74, "charge": -0.94, "hydrogen_bonds_accepted": 0, "angle_from_the_leaving_atom": 93}, {"atoms": "Si6–O9", "group": "OH", "length_ang": 1.691, "bond_order": 0.65, "charge": -0.88, "hydrogen_bonds_accepted": 1, "angle_from_the_leaving_atom": 88}, {"atoms": "Si6–F10", "group": "F", "length_ang": 1.725, "bond_order": 0.49, "charge": -0.66, "hydrogen_bonds_accepted": 0, "angle_from_the_leaving_atom": 177}]}, {"point": "saddle 3", "what": "Between the two ends of its descents, Si6–O5 breaks.", "unstable_mode_per_cm": "126i", "that_mode_mostly_changes": ["O5–Si6"], "free_energy_at_25_C_kJ_per_mol": {"ωB97M-V": 22.7, "PBE0-D3(BJ)": 21.6, "r²SCAN-D4": 8.8, "LC-ωPBE-D3(BJ)": 33.0, "ωB97M-V in C-PCM": 13.8}, "energy_without_thermal_terms_by_ωB97M-V_kJ_per_mol": -72.9, "centre": "Si6", "centre's_charge": 1.94, "centre's_neighbours": [{"atoms": "Si6–O5", "group": "OH(Al), which leaves", "length_ang": 2.254, "bond_order": 0.22, "charge": -0.92, "hydrogen_bonds_accepted": 0}, {"atoms": "Si6–O7", "group": "OH", "length_ang": 1.656, "bond_order": 0.72, "charge": -0.92, "hydrogen_bonds_accepted": 0, "angle_from_the_leaving_atom": 82}, {"atoms": "Si6–O8", "group": "OH", "length_ang": 1.64, "bond_order": 0.76, "charge": -0.93, "hydrogen_bonds_accepted": 0, "angle_from_the_leaving_atom": 86}, {"atoms": "Si6–O9", "group": "OH", "length_ang": 1.637, "bond_order": 0.76, "charge": -0.94, "hydrogen_bonds_accepted": 0, "angle_from_the_leaving_atom": 86}, {"atoms": "Si6–F10", "group": "F", "length_ang": 1.657, "bond_order": 0.54, "charge": -0.64, "hydrogen_bonds_accepted": 0, "angle_from_the_leaving_atom": 177}]}, {"point": "the products' complex", "molecules": "AlH₅O₄ + SiH₃O₃F + F⁻ + 3 H₂O", "free_energy_at_25_C_kJ_per_mol": {"ωB97M-V": -1.4, "PBE0-D3(BJ)": -13.4, "r²SCAN-D4": -21.2, "LC-ωPBE-D3(BJ)": 2.1, "ωB97M-V in C-PCM": -11.2}, "energy_without_thermal_terms_by_ωB97M-V_kJ_per_mol": -89.0, "centre": "Si6", "centre's_charge": 1.98, "centre's_neighbours": [{"atoms": "Si6–O5", "group": "OH(Al), which leaves", "length_ang": 3.629, "bond_order": 0, "charge": -0.9, "hydrogen_bonds_accepted": 2}, {"atoms": "Si6–O7", "group": "OH", "length_ang": 1.629, "bond_order": 0.75, "charge": -0.92, "hydrogen_bonds_accepted": 1}, {"atoms": "Si6–O8", "group": "OH", "length_ang": 1.618, "bond_order": 0.79, "charge": -0.95, "hydrogen_bonds_accepted": 0}, {"atoms": "Si6–O9", "group": "OH", "length_ang": 1.62, "bond_order": 0.79, "charge": -0.94, "hydrogen_bonds_accepted": 0}, {"atoms": "Si6–F10", "group": "F", "length_ang": 1.612, "bond_order": 0.61, "charge": -0.59, "hydrogen_bonds_accepted": 0}]}], "barrier": {"at_25_C_kJ_per_mol": {"ωB97M-V": 62.5, "PBE0-D3(BJ)": 54.2, "r²SCAN-D4": 54.3, "LC-ωPBE-D3(BJ)": 58.5, "ωB97M-V in C-PCM": 56.4}, "range_over_the_methods_kJ_per_mol": 8.3, "that_range_as_percent_of_ωB97M-V's_barrier": 13, "by_ωB97M-V_it_runs": "from the reactants' complex to saddle 2", "its_parts_by_ωB97M-V_kJ_per_mol": {"energy_in_a_vacuum": 64.3, "the_continuum": 11.2, "zero_point_energy": -15.1, "thermal_enthalpy": -2.6, "minus_T_times_entropy": 4.7}, "the_same_rise_by_the_structures'_B3LYP-D4_kJ_per_mol": 65.2}, "rates": [{"celsius": 25, "barrier_by_ωB97M-V_kJ_per_mol": 62.5, "log10_of_the_rate_per_second_with_1_mol_per_L_of_etchant": {"ωB97M-V": 1.8, "PBE0-D3(BJ)": 3.3, "r²SCAN-D4": 3.3, "LC-ωPBE-D3(BJ)": 2.5, "ωB97M-V in C-PCM": 2.9}}, {"celsius": 80, "barrier_by_ωB97M-V_kJ_per_mol": 63.4, "log10_of_the_rate_per_second_with_1_mol_per_L_of_etchant": {"ωB97M-V": 3.5, "PBE0-D3(BJ)": 4.7, "r²SCAN-D4": 4.7, "LC-ωPBE-D3(BJ)": 3.7, "ωB97M-V in C-PCM": 4.4}}], "net_reaction": {"about": "That bond's reaction with the neutral reagent, between separate molecules in the continuum with no explicit water, each at 1 mol/L but for water, which is pure. Against eight measured equilibria, ωB97M-V's net reactions are 28 kJ/mol (109%) too favourable for the four in which HF replaces a borate's OH, and 6 (47%) off on average for the rest. Against the NBS tables (Wagman et al., J. Phys. Chem. Ref. Data 11, Suppl. 2, 1982), ωB97M-V in SMD hydrates a lone HF 14 kJ/mol (43%) too weakly, and a water 4 kJ/mol (16%) too strongly, which by itself makes the side with HF too high.", "smiles": "F + [OH][Al]([OH])(<-[OH2])[O][Si](O)(O)O >> O[Si](O)(O)F + [OH][Al]([OH])([OH])<-[OH2]", "free_energy_at_25_C_kJ_per_mol": {"ωB97M-V": -18.2, "PBE0-D3(BJ)": -14.5, "r²SCAN-D4": -18.6, "LC-ωPBE-D3(BJ)": -15.2, "CCSD(T)": -17.7, "ωB97M-V in C-PCM": -8.9}, "energy_without_thermal_terms_by_ωB97M-V_kJ_per_mol": 1.9}, "other_saddles_or_held_points": {"about": "These are the structures' own B3LYP-D4 energies, with no thermal terms, above the reactants' complex. None is on the paths above.", "list": [{"between": ["the reactants' complex", "intermediate 2"], "is_a_saddle": true, "energy_kJ_per_mol": 96.1, "changing_bonds_ang": ["O–H 1.36", "Si–F 2.22", "F–H 1.04"]}]}, "starts_in_the_search": 10048, "series": ["Si(OH)₃ bound to a metal through O, in which what changes is the group that leaves", "Si(OH)₃–OAl(OH)₂(H₂O) with each etchant"], "structures_ang": {"the separate cluster": ["O 0.134 1.216 2.750", "Al 0.740 0.417 1.334", "O 2.472 0.324 1.316", "O 0.028 -1.332 1.302", "O 0.112 0.955 -0.204", "Si -0.574 0.390 -1.535", "O 0.335 0.539 -2.889", "O -0.872 -1.205 -1.175", "O -1.940 1.174 -1.977", "H -0.822 1.285 2.871", "H 2.945 0.291 2.158", "H -0.344 -1.583 0.410", "H 0.518 -2.089 1.665", "H 1.223 0.153 -2.888", "H -1.303 -1.795 -1.811", "H -2.653 1.261 -1.327"], "the reactants' complex": ["O 1.574 -1.574 -1.107", "Al 1.365 0.298 -0.598", "O 2.877 0.622 -1.441", "O -0.234 0.371 -1.551", "O 1.149 -0.149 1.084", "Si 0.095 -0.589 2.212", "O -0.669 0.702 2.875", "O 0.839 -1.396 3.452", "O -1.033 -1.630 1.635", "F -0.239 -3.103 -0.341", "F -0.780 2.770 1.332", "O 1.141 2.195 -0.147", "O -1.497 -1.840 -2.216", "O -2.129 1.983 -0.725", "H 1.778 -1.770 -2.034", "H 3.188 1.536 -1.442", "H -0.958 1.013 -1.258", "H -0.703 -0.476 -1.837", "H -0.743 1.516 2.301", "H 1.505 -0.905 3.956", "H 1.163 2.836 -0.873", "H -0.745 -2.235 0.895", "H 0.370 2.465 0.470", "H -1.123 -2.424 -1.499", "H 0.864 -2.242 -0.799", "H -2.440 -1.748 -2.013", "H -2.896 1.457 -0.452", "H -1.718 2.317 0.121"], "saddle 1": ["O 1.216 -1.116 -1.624", "Al 1.356 0.677 -0.852", "O 2.977 0.960 -1.482", "O -0.077 1.201 -1.863", "O 1.044 0.028 0.738", "Si -0.028 0.007 1.944", "O 0.457 0.292 3.519", "O -0.070 -1.709 2.121", "O -1.667 0.148 1.580", "F -1.844 -0.059 -2.749", "F -0.086 2.026 1.850", "O -2.707 -1.331 -0.569", "O -0.353 -2.761 -0.356", "O 1.352 2.550 -0.135", "H 1.097 -1.218 -2.581", "H 3.393 0.214 -1.932", "H -0.359 2.124 -1.792", "H -0.939 0.568 -2.307", "H 0.519 1.238 3.712", "H -0.690 -2.041 2.785", "H -2.385 -0.779 0.180", "H -1.933 1.074 1.479", "H -2.450 -0.833 -1.382", "H -0.194 -2.478 0.584", "H 0.592 -1.775 -1.162", "H -1.253 -2.391 -0.530", "H 0.808 2.490 0.716", "H 2.226 2.893 0.110"], "intermediate 1": ["O 1.214 -1.119 -1.628", "Al 1.360 0.672 -0.857", "O 2.978 0.959 -1.491", "O -0.075 1.202 -1.862", "O 1.049 0.033 0.736", "Si -0.031 0.040 1.942", "O 0.451 0.282 3.531", "O -0.068 -1.689 2.113", "O -1.678 0.139 1.575", "F -1.847 -0.053 -2.744", "F -0.087 1.978 1.852", "O -2.710 -1.339 -0.571", "O -0.345 -2.752 -0.345", "O 1.364 2.557 -0.143", "H 1.090 -1.221 -2.583", "H 3.394 0.213 -1.942", "H -0.355 2.126 -1.790", "H -0.940 0.571 -2.304", "H 0.519 1.221 3.755", "H -0.692 -2.020 2.773", "H -2.387 -0.791 0.181", "H -1.975 1.055 1.475", "H -2.452 -0.837 -1.381", "H -0.192 -2.451 0.592", "H 0.591 -1.777 -1.160", "H -1.248 -2.394 -0.527", "H 0.829 2.498 0.706", "H 2.239 2.898 0.098"], "saddle 2": ["O -0.517 0.870 2.606", "Al -1.175 0.265 1.089", "O -2.848 0.719 0.804", "O -1.020 -1.538 1.198", "O -0.226 0.646 -0.321", "Si -0.538 1.022 -1.980", "O 0.686 2.189 -1.961", "O -2.145 1.462 -1.777", "O -0.175 -0.584 -2.429", "F -0.756 1.364 -3.707", "F 2.468 -2.289 -0.161", "O 2.138 0.616 2.739", "O 2.173 0.069 0.166", "O 0.009 -2.585 -0.721", "H -0.772 1.761 2.882", "H -3.283 1.318 1.425", "H -0.552 -2.094 0.293", "H -1.651 -2.088 1.684", "H 0.807 2.599 -2.829", "H -2.497 1.322 -0.871", "H -0.256 -0.745 -3.380", "H 1.142 0.708 2.779", "H 1.171 0.310 -0.080", "H 2.349 -0.150 3.295", "H 2.250 0.255 1.155", "H 2.320 -0.988 0.023", "H 0.996 -2.565 -0.506", "H -0.097 -1.870 -1.417"], "intermediate 2": ["O -0.522 0.969 2.606", "Al -1.224 0.229 1.175", "O -2.846 0.787 0.792", "O -1.091 -1.517 1.292", "O -0.259 0.621 -0.304", "Si -0.596 1.040 -2.061", "O 0.591 2.216 -1.932", "O -2.187 1.382 -1.757", "O -0.138 -0.539 -2.453", "F -0.827 1.400 -3.732", "F 2.360 -2.622 -0.274", "O 2.120 0.544 2.873", "O 2.286 0.077 0.170", "O 0.059 -2.606 -0.788", "H -0.695 1.909 2.759", "H -3.206 1.527 1.301", "H -0.413 -2.274 0.038", "H -1.545 -2.006 1.991", "H 0.759 2.672 -2.769", "H -2.516 1.240 -0.836", "H -0.171 -0.730 -3.402", "H 1.135 0.690 2.841", "H 0.721 0.426 -0.165", "H 2.242 -0.250 3.415", "H 2.320 0.203 1.150", "H 2.399 -0.888 0.031", "H 1.288 -2.640 -0.513", "H -0.044 -1.860 -1.445"], "saddle 3": ["O -0.502 1.302 2.444", "Al -1.211 0.616 0.998", "O -2.779 1.187 0.474", "O -1.322 -1.170 1.363", "O -0.228 0.806 -0.446", "Si -0.744 0.773 -2.640", "O 0.191 2.140 -2.655", "O -0.011 -0.693 -2.666", "O -2.306 0.890 -2.162", "F -1.064 0.807 -4.265", "F 0.696 -2.391 1.650", "O 1.885 -0.124 2.628", "O 2.497 0.499 -0.034", "O 1.548 -1.993 -0.803", "H -0.365 2.259 2.471", "H -3.591 0.840 0.865", "H -0.410 -1.761 1.515", "H -2.009 -1.488 1.968", "H 0.464 2.440 -1.777", "H 0.442 -1.066 -1.878", "H -2.541 1.000 -1.206", "H 1.533 -1.001 2.356", "H 0.749 0.760 -0.316", "H 1.078 0.444 2.660", "H 2.392 -0.402 -0.409", "H 2.406 0.349 0.937", "H 1.953 -2.788 -1.180", "H 1.249 -2.238 0.111"], "the products' complex": ["O -0.496 1.758 3.269", "Al -0.622 1.010 1.704", "O -2.212 0.287 1.474", "O 0.577 -0.341 1.509", "O -0.310 2.070 0.321", "Si -1.457 -0.483 -1.989", "O -0.435 -1.725 -1.727", "O -2.709 -0.552 -0.967", "O -0.692 0.945 -2.038", "F -2.095 -0.685 -3.456", "F 2.727 -0.231 0.383", "O 2.149 -1.339 -1.888", "O 2.428 2.367 -0.194", "O -0.331 -2.713 0.832", "H 0.350 2.144 3.533", "H -2.546 -0.318 2.151", "H 1.512 -0.268 1.037", "H 0.213 -1.260 1.317", "H 0.556 -1.569 -1.839", "H -2.561 -0.262 -0.013", "H -0.521 1.413 -1.166", "H 2.409 -0.898 -1.029", "H -0.747 2.934 0.331", "H 2.381 -0.704 -2.582", "H 2.661 1.429 -0.005", "H 1.459 2.375 -0.029", "H -0.467 -2.487 -0.119", "H -1.218 -2.896 1.180"]}, "run_times": ["search by a learned potential (OrbMol-v2) plus a model of solvation (28 atoms): 940 s on 32 vCPUs (AMD EPYC).", "convergence of saddles, with the descents to their ends, by B3LYP-D4 in C-PCM water, in PySCF, 6 runs (28 atoms): 338 to 1,048 s each on 16 vCPUs (AMD EPYC, Intel Xeon).", "relaxation of the lowest candidates by B3LYP-D4 in C-PCM water, in PySCF, 7 runs (28 atoms): 46 to 571 s each on 16 vCPUs (AMD EPYC, Intel Xeon).", "search by a learned potential (OrbMol-v2) plus a model of solvation, 5 runs (12 to 28 atoms): 138 to 1,734 s each on 16 vCPUs (AMD EPYC, Intel Xeon).", "vibrations by B3LYP-D4 in C-PCM water, in PySCF, 10 runs (28 atoms): 500 to 1,256 s each on 32 vCPUs (AMD EPYC, Intel Xeon).", "def2-TZVPD single points in PySCF, in four functionals in SMD water, and in ωB97M-V also in C-PCM and a vacuum, 13 runs (28 atoms): 568 to 896 s each on 8 vCPUs (AMD EPYC, Intel Xeon).", "relaxation of the lowest candidates by B3LYP-D4 in C-PCM water, in PySCF (16 atoms): 190 s on 8 vCPUs (AMD EPYC).", "vibrations by B3LYP-D4 in C-PCM water, in PySCF (16 atoms): 237 s on 16 vCPUs (AMD EPYC).", "relaxation of the lowest candidates by B3LYP-D4 in C-PCM water, in PySCF, 7 runs (2 to 12 atoms): 12 to 145 s each on 4 vCPUs (AMD EPYC, Intel Xeon).", "vibrations by B3LYP-D4 in C-PCM water, in PySCF, 6 runs (2 to 12 atoms): 7 to 189 s each on 4 vCPUs (AMD EPYC, Intel Xeon).", "def2-TZVPD single points in PySCF, in four functionals in SMD water, and in ωB97M-V also in C-PCM and a vacuum, 6 runs (2 to 16 atoms): 11 to 324 s each on 4 vCPUs (AMD EPYC, Intel Xeon).", "search by a learned potential (OrbMol-v2) plus a model of solvation, 3 runs (2 to 10 atoms): 11 to 229 s each on 4 vCPUs (AMD EPYC)."]}